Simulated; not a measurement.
{"formula": "Na3AlF6", "space_group": "P2_1/c", "property": "relaxed structure and ground state", "method": {"name": "r²SCANh", "program": "dft", "in_general": "The crystal is relaxed with density functional theory in a plane-wave PAW code, using r²SCANh, a hybrid of r²SCAN with a tenth of exact exchange, with spin. DFT starts from a learned potential's guess (PET-MAD or PET-OMat) where that lies near the starting structure, and from the starting structure too where the guess goes far. A few collinear magnetic orders are tried wherever a moment survives, and the relaxation keeps the starting symmetry unless such an order lowers it. All this is at 0 K, for perfectly ordered crystals, without zero-point energy, spin–orbit coupling, a Hubbard U or long-range dispersion forces. Here r²SCAN relaxes each crystal first and searches its magnetic orders. r²SCANh then relaxes it again on a coarser k-mesh, and its energy is corrected to the usual mesh by the change that r²SCAN shows between the two. That leaves an error of about 2 meV per atom in an insulator, and up to 20 in a metal. Where both functionals give a crystal no moments and a gap of over 0.15 eV, and r²SCAN shows that the coarser mesh displaces its structure, that is corrected in the same way."}, "values": {"volume_Å3_per_atom": 11.44, "density_g_per_cm3": 3.05, "formation_energy_eV_per_atom": -3.438, "band_gap_eV": 9.11, "least_direct_gap_eV": 9.17, "magnetic_order": "none"}, "structure": {"cell": {"a": 5.34, "b": 5.571, "c": 9.336, "beta": 124.57}, "sites": [["Na", "2a", 0, 0, 0], ["Na", "4e", 0.2288, 0.0583, 0.7466], ["Al", "2d", 0.5, 0, 0.5], ["F", "4e", 0.1768, 0.1748, 0.4513], ["F", "4e", 0.2689, 0.7308, 0.4333], ["F", "4e", 0.3897, 0.0478, 0.28]], "relaxed_in": "r²SCANh", "starting_structure": "a measured one from the Crystallography Open Database", "before_relaxation": {"space_group": "P2_1/c", "cell": {"a": 5.405, "b": 5.593, "c": 9.448, "beta": 124.71}, "sites": [["Na", "2a", 0, 0, 0], ["Na", "4e", 0.2344, 0.052, 0.7482], ["Al", "2d", 0.5, 0, 0.5], ["F", "4e", 0.1785, 0.1765, 0.453], ["F", "4e", 0.2715, 0.7285, 0.4362], ["F", "4e", 0.3848, 0.0436, 0.2818]]}}, "measured": ["Measured at an unlisted temperature: a = 5.405 Å, b = 5.593 Å, c = 9.448 Å and β = 124.71° (Ross et al., Journal of Solid State Chemistry, 2003; COD 9012281). The relaxed volume is 2.6% smaller. In the measured cell, the relaxed fractional coordinates put every atom within 0.05 Å of its measured place."], "notes_on_the_results": {"notes": ["Relaxed Na₃AlF₆: space group P2_1/c, 20 atoms in the primitive cell, 11.44 Å³ per atom, 3.05 g/cm³", "Neighbours: Na1 has 6 F (2 at 2.21, 2 at 2.25 and 2 at 2.26 Å) [NaF₆ octahedron, angles 85 to 95°]. Na2 has 8 F at 2.27 to 2.82 Å [1 more F at 3.22 Å]. Al has 6 F (2 at 1.80 and 4 at 1.81 Å) [AlF₆ octahedron]. F1 has 1 Al at 1.80 Å and 4 Na at 2.21 to 2.69 Å. F2 has 1 Al at 1.81 Å and 4 Na (3 at 2.26 to 2.49 and 1 at 2.82 Å). F3 has 1 Al at 1.81 Å and 3 Na (1 at 2.25, 1 at 2.27 and 1 at 2.31 Å). The shortest Na–Na distance is 3.11 Å and Na–Al 3.14 Å.", "Formation energy: −3.438 eV per atom, from bcc Na (space group Im-3m), fcc Al (space group Fm-3m) and F₂ molecules.", "Magnetism: no moments.", "r²SCAN had relaxed the crystal to 11.53 Å³ per atom.", "Band gap (r²SCANh): 9.11 eV, indirect, from the zone-boundary point k = (0.5, 0, 0) to Γ. The least direct gap is 9.17 eV, at Γ. On this structure r²SCAN's gap is 8.03 eV, and its least direct gap is 8.09 eV. Here k is in the reciprocal axes of the conventional cell."]}, "run_times": {"this_calculation": ["r²SCAN single point, 2 runs (20 atoms): 3 s (18 k-points) and 21 s (36 k-points, spin-polarised) on 4 vCPUs (AMD EPYC).", "r²SCAN single point, 2 runs (20 atoms, 180 k-points): 5 to 11 s each on 16 vCPUs (AMD EPYC).", "r²SCAN relaxation (20 atoms, 36 k-points, 4 steps): 9 s on 16 vCPUs (AMD EPYC).", "r²SCANh relaxation (20 atoms, 18 k-points, 4 steps): 83 s on 16 vCPUs (Intel Xeon).", "r²SCAN single point with band energies (20 atoms, 36 k-points, bands at 97 k-points): 6 s on 16 vCPUs (AMD EPYC).", "r²SCAN single point with band energies (20 atoms, 36 k-points, bands at 20 k-points): 9 s on 4 vCPUs (AMD EPYC).", "r²SCANh single point (20 atoms, 24 k-points): 21 s on 16 vCPUs (AMD EPYC).", "Together these used 38 vCPU-minutes."]}}